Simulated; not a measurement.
{"formula": "FePt2Zn", "space_group": "P4/mmm", "property": "surface energy and work function", "of": {"face": "(1 0 2)", "termination": "FePt2Zn, with FePt2Zn at 2.21 Å beneath it as cut"}, "method": {"name": "r²SCAN on a slab", "program": "dft", "known_error": "In our r²SCAN tests on four faces of Fe and Ni, work functions were 0.25 to 1.0 eV too low, and Fe's mean surface energy matched measurement; other magnets' are untested."}, "notes": ["The slab was started in the crystal's magnetic order, and no other was tried at the face.", "The surface stress is rough: in our test on one face of a metal, it went from 0.8 to 1.9 N/m with the mesh and the thickness.", "The moments are sizes, for each element's outermost atoms, however deep those lie. Each is within a sphere whose radius is about 0.4 of its atom's shortest bond, so a change in that bond at the face changes the value by that alone.", "The slab is bare and stoichiometric. A learned potential (PET-OMat) chose its cut and starting positions, from which r²SCAN relaxed it. A reconstruction may have been missed, and no other thickness was tried.", "The values leave out spin–orbit coupling.", "The remaining notes are on the crystal's structure and ground state.", "r²SCAN puts the magnetic metals Cr, Fe and Co too low in energy beside many of their compounds, so one that has been made can seem unstable, most of all where that element is among its competing phases.", "r²SCAN can give a metal moments that are too large, or that the real one lacks, and can choose the wrong order."], "structure": {"cell": {"a": 2.798, "c": 7.17}, "sites": [["Fe", "1a", 0, 0, 0], ["Pt", "2h", 0.5, 0.5, 0.2495], ["Zn", "1b", 0, 0, 0.5]], "relaxed_in": "r²SCAN", "starting_structure": "a calculated one from the Alexandria database", "slab": {"atoms": 20, "thickness_A": 11.0, "surface_cell": {"a": 2.8, "b": 9.1, "gamma": 90.0}}}, "values": {"surface_energy_J_per_m2": 1.66, "work_function_eV": 5.0, "tensile_surface_stress_averaged_over_directions_N_per_m": 2.9, "outer_atoms_move_out_from_slab_middle_A": {"Pt": -0.08, "Zn": 0.11, "Fe": 0.0}, "moment_within_spheres_of_topmost_atoms_μB": {"Fe": 3.44}, "their_moment_within_spheres_in_the_crystal_μB": {"Fe": 3.35}}, "ground_state": {"method": "r²SCAN", "program": "dft", "energy_above_hull_meV_per_atom": 2, "magnetic_order": "ferromagnetic"}, "notes_on_the_results": {"notes": ["The cut breaks 15.7 Fe–Pt (2.67 Å), 15.7 Pt–Zn (2.67 Å), 7.9 Pt–Pt (2.80 Å), 3.9 Fe–Fe (2.80 Å) and 3.9 Zn–Zn (2.80 Å) bonds per nm², for the two new faces together."]}, "run_times": {"this_property": ["The learned potential PET-OMat, first guess at the structure, which DFT may not use (4 atoms): 6 s on 4 vCPUs (AMD EPYC).", "The learned potential PET-OMat, screening and relaxations of candidate slabs, 3 runs (at most 96 atoms): from 23 s (1 face) to 1.7 min (14 faces) on 16 vCPUs, summing to 2.6 min.", "r²SCAN relaxation in a fixed cell, 5 runs (spin-polarised, cell with vacuum): from 22 s (16 atoms, 91 k-points, 3 steps) to 3.8 min (32 atoms, 39 k-points, 12 steps) on 16 vCPUs, summing to 6.9 min.", "r²SCAN single point, 7 runs (spin-polarised): from 15 s (8 atoms, 2,000 k-points) to 5.0 min (32 atoms, 80 k-points, cell with vacuum) on 16 vCPUs, summing to 9.9 min.", "r²SCAN single point, 2 runs (4 atoms, spin-polarised): 56 s (3,840 k-points) and 80 s (3,600 k-points) on 4 vCPUs (Intel Xeon).", "Together these used 5.3 vCPU-hours.", "These runs were for 5 cuts of its faces together."]}}